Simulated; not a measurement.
{"formula": "Ba2TiSnO6", "space_group": "Fm-3m", "property": "point defect", "of": {"defect": "F on O's site"}, "method": {"name": "HSE06 supercell at one k-point, with the atoms held where r²SCAN left them after a search in PBEsol, and corrected for its size", "program": "VASP 6.6.1, with our DFT code for the band gap and the permittivities, and pydefect 0.10.1 for the correction"}, "notes": ["Charges from +1 to −1 were calculated, in a supercell of 60 atoms whose images lie 9.9 Å apart. There, at one mean-value k-point, away from Γ, VASP relaxed nine defect structures with PBEsol, and then, with r²SCAN, the best at each charge that the defect held. A relaxation stops, often at its first step in the second functional, once it is predicted to gain under 4 meV more in the first or 8 meV in the second, and that gain is counted. One that runs out of steps may have up to 50 meV left. The size correction (after Kumagai and Oba) uses a static permittivity of 30.", "VASP then ran HSE06 on three of the defect's structures and on the perfect cell, with the atoms held. Those are the states that were stable in r²SCAN or might become so, and the hybrid hasn't tested any other charge. The valence-band top is the perfect cell's highest level, moved by r²SCAN's step from its k-point to the true top, and the gap of 4.5 eV is HSE06's by our DFT code. These values leave out spin–orbit coupling, which hardly changes the ground state's gap.", "Only the nearest neighbours are listed, so longer bonds may be left out.", "The remaining notes are on the crystal's structure and ground state.", "In a wide-gap oxide of Ti, V, Nb, Ta, Mo or W, the gap in r²SCAN is typically 0 to 15% below the measured edge of absorption, by our tests."], "caution": "Some of these results are doubtful; see the notes after them.", "values": {"host_band_gap_eV": 4.48, "stable_charges": [1, 0, -1], "further_charges_may_be_stable": true, "transition_levels": [{"charges": "+1/0", "above_valence_band_eV": 3.72, "below_conduction_band_eV": 0.76}, {"charges": "0/-1", "above_valence_band_eV": 4.25, "below_conduction_band_eV": 0.23}]}, "structure": {"cell": {"a": 8.124}, "sites": [["Ba", "8c", 0.25, 0.25, 0.25], ["Ti", "4a", 0, 0, 0], ["Sn", "4b", 0.5, 0.5, 0.5], ["O", "24e", 0.2441, 0, 0]], "relaxed_in": "r²SCAN", "starting_structure": "a calculated one from the Alexandria database"}, "ground_state": {"method": "r²SCAN", "program": "our DFT code", "energy_above_hull_meV_per_atom": 0, "magnetic_order": "none"}, "notes_on_the_results": {"notes": ["As the Fermi level rises through the gap, the defect's charge goes from +1 to 0, then −1. (+1/0) lies 3.72 eV above the valence-band top and 0.76 eV below the conduction-band bottom. (0/−1) lies 4.25 eV above the valence-band top and 0.23 eV below the conduction-band bottom.", "Counting from the valence-band top, the study from r²SCAN's energies, in the same gap, has (+1/0) at 3.61 eV. That study's energy at a charge of 0 isn't plain r²SCAN's, whose self-interaction tends to spread a carrier. The trapped electron's energy is taken from its orbital, as calculated in the same structure without that carrier.", "At a charge of +1, it has 1 Sn at 2.17 Å, 1 Ti at 2.19 Å and 4 Ba at 2.89 Å, where O had 1 Ti at 1.98 Å, 1 Sn at 2.08 Å and 4 Ba at 2.87 Å. At a charge of 0, with one unpaired electron and 92% of the atoms' spin on one Ti, it has 1 Sn at 2.14 Å, 1 Ti at 2.15 Å and 4 Ba at 2.89 Å, where O had 1 Ti at 1.98 Å, 1 Sn at 2.08 Å and 4 Ba at 2.87 Å. At a charge of −1, it has 1 Ti at 1.94 Å and 4 Ba at 2.86 to 2.92 Å, where O had 1 Ti at 1.98 Å, 1 Sn at 2.08 Å and 4 Ba at 2.87 Å (of which 1 Sn is now 2.44 Å away), and lies 0.3 Å off the site.", "With self-interaction taken out, the study in r²SCAN traps an electron 0.87 eV from the conduction-band bottom, at a charge of 0. Methods can differ by half an eV or more on such a carrier, even on one structure.", "No starting structure put a second electron into the first one's distortion, so a state with two may lie lower than any here, which would deepen its level or add one.", "In the study in r²SCAN, the last electron at a charge of −1 is bound hardly more deeply, if at all, than one that traps itself in the perfect crystal, which gains 0.59 eV with its self-interaction avoided. So it may belong or pass to the host, and that charge may not be stable. In such a compound of Ti, HSE06's gap may be too wide as well as too narrow, and the levels' depths err with it."], "on_the_method": {"known_error": "Twenty donors' levels were 0.13 eV from measured ones on average, but the eight deeper than 0.1 eV were 0.3 off and the worst 1.2."}}, "run_times": {"this_property": ["Our DFT code, HSE06 single point (10 atoms, 4×4×4 k-mesh): 8 s on 16 vCPUs (AMD EPYC).", "Our DFT code, r²SCAN single point with band energies (10 atoms, 5×5×5 k-mesh, bands at 4 k-points): 8 s on 4 vCPUs (Intel Xeon).", "Our DFT code, r²SCAN DFPT Γ-point phonons, permittivity and Born charges with their ground state (10 atoms, 4×4×4 k-mesh, further k-points of its own for the field's response): 24 s on 4 vCPUs (AMD EPYC).", "pydefect, finite-size charge corrections, 14 runs: 1 to 2 s each on 4 vCPUs (AMD EPYC), summing to 25 s.", "Its runs, timed or not, include those on the perfect crystal, and the semilocal search for the defect's structures."]}}